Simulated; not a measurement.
{"formula": "Y2ScIn3Se6", "space_group": "C2/m", "property": "lattice thermal conductivity", "of": {"temperature_K": 300}, "method": {"name": "the phonons' Boltzmann equation with three-phonon, four-phonon and isotope scattering, and wave-like tunnelling between branches, on forces from r²SCAN+rVV10", "program": "The DFT code, phono3py 4.13 and FourPhonon 1.3, with our own scripts for the force constants", "known_error": "In our tests near 300 K, some in PBEsol, crystals that were too anharmonic for this method or had imaginary modes came out at 0.3 to 4 times the measured value."}, "notes": ["Y and Sc are ordered here on sites with like surroundings, over which a real sample may mix them at random. The conductivity is the ordered model's. Scattering by disorder is left out, so the disordered alloy's may be several times lower, above all where it mixes unlike masses.", "An element's sites are numbered in the order in which the structure lists them.", "Wavevectors q are in the reciprocal axes of the conventional cell."], "caution": "Some of these results are doubtful; see the notes after them.", "structure": {"cell": {"a": 7, "b": 12.108, "c": 7.991, "beta": 106.92}, "sites": [["Y", "4g", 0, 0.3336, 0], ["Sc", "2a", 0, 0, 0], ["In", "2d", 0, 0.5, 0.5], ["In", "4h", 0, 0.1699, 0.5], ["Se", "4i", 0.251, 0, 0.7898], ["Se", "8j", 0.2286, 0.1601, 0.2053]], "relaxed_in": "r²SCAN+rVV10", "starting_structure": "a calculated one from the Alexandria database"}, "values": {"conductivity_W_per_m_K": null}, "ground_state": {"method": "r²SCAN+rVV10", "program": "dft", "energy_above_hull_meV_per_atom": 39, "magnetic_order": "none"}, "notes_on_the_results": {"notes": ["The conductivity isn't settled, since at 300 K the calculated widths of its phonons are on average 9.7% of their frequencies, and we trust this perturbation theory only up to 8%. Without four-phonon scattering, whose calculated rates are unsure once they are so high, the mean width would be 4.7%. The fitted force constants give no imaginary phonon.", "The solution itself came to 0.61 W/(m K), as a mean over directions. That and the figures below may be far off, and count as no values. In our tests, crystals that were too anharmonic mostly came out at 0.4 to 0.9 times their measured conductivities, but CuI at 4 times. The force constants were fitted to the forces in 118 randomly displaced supercells, with Born charges found by perturbation theory with r²SCAN.", "By direction, the solution came to 0.74 W/(m K) along a, 0.70 along b and 0.41 along c, and its principal values are 0.38, 0.70 and 0.74. The lowest lies along the normal to a and b.", "The heat capacity is 1.49 MJ/(m³ K). In displacements as large as classical thermal motion's, the cubic forces are 21% of the harmonic ones. The strongest bonds set that figure, which says little of a loosely held atom. Over all the modes, most of which carry little heat, the phonons' widths are on average 9.7% of their frequencies, and would be 4.7% without four-phonon scattering. Four-phonon collisions make 30% of the scattering of those that carry the heat.", "Half of the heat is carried by phonons below 67 cm⁻¹, and nine tenths below 190, in a spectrum that reaches 255. Half is carried by free paths of over 1.8 nm, in modes that hold 5.3% of the heat capacity. Half is carried by phonons that are faster than 1.6 km/s, and half by those that live longer than 1.3 ps. These medians follow whichever modes still carry the heat, so more scattering can raise them.", "By frequency, in steps of 25 cm⁻¹ from zero, the shares of the heat are 22, 16, 15, 18, 8, 3, 4, 6 and 4%, with 3% above 225. By branch, counted from the lowest at each wavevector, the first 6 carry 14, 10, 4, 3, 6 and 1%, and the other 30 together 63%.", "These are the 8 modes with the largest shares of the heat on this mesh of 810 wavevectors, each with its number of equivalent wavevectors, its frequency, speed and lifetime, and their joint share: branch 1 at q = (0, 1/5, 1/9), ×4, 15 cm⁻¹, 2.2 km/s, 22 ps, 2.6%; branch 2 at q = (0, 1/5, 1/9), ×4, 16 cm⁻¹, 2.5 km/s, 12 ps, 1.8%; branch 2 at q = (1/9, 1/5, 0), ×4, 18 cm⁻¹, 2.5 km/s, 9.1 ps, 1.5%; branch 1 at q = (0, 1/5, 0), ×2, 9 cm⁻¹, 1.6 km/s, 37 ps, 1.4%; branch 2 at q = (1/9, 0, −1/9), ×2, 12 cm⁻¹, 1.9 km/s, 28 ps, 1.4%; branch 1 at q = (1/9, 0, −1/9), ×2, 11 cm⁻¹, 1.9 km/s, 25 ps, 1.2%; branch 1 at q = (1/9, 0, 1/9), ×2, 17 cm⁻¹, 2.1 km/s, 25 ps, 1.2%; branch 1 at q = (1/9, 1/5, 1/9), ×4, 18 cm⁻¹, 1.9 km/s, 15 ps, 1.1%. The modes nearest Γ also stand for the longer waves that the mesh misses, so their shares, and those of the lowest frequencies, depend on the mesh. The four-phonon rates are sampled at random, so the lifetime and share of a mode that is scattered mostly that way can be far off.", "It would be 56% higher without four-phonon scattering, the same with one isotope of each element, and the same by relaxation times. Tunnelling between modes gives 33% of it, or 0.20 W/(m K), which is left out of the shares of the heat above. Our own correction for the longest sound waves, which phono3py's mesh samples poorly, gives 5% of the conductivity. In grains of 100 nm, whose walls scatter every phonon, it is 0.58 W/(m K), or 95% as much. That includes 0.20 W/(m K) of tunnelling, which was calculated again with the walls' scattering added to the modes' widths. Of the heat in those grains, tunnelling aside, half is carried below 76 cm⁻¹ and nine tenths below 192, and the lowest three branches carry 22%. With tunnelling, the conductivity within such a grain is 0.71 W/(m K) along a, 0.67 along b and 0.39 along c. Tunnelling isn't calculated again for the mean values without four-phonon scattering and with one isotope of each element, but is held at 0.20 W/(m K).", "By the fitted force constants, the lowest optical mode at Γ is 25 cm⁻¹, moving the atoms mostly along c, with 100% of its kinetic energy on In (66% on In1 and 33% on In2); and the lowest mode of the waves that double the cell, at q = (0, 0, 1/2), is 24 cm⁻¹, moving the atoms mostly along c, with 100% of its kinetic energy on In (67% on In1 and 33% on In2). Under 40 cm⁻¹ the fit can be off by tens of cm⁻¹, and can hide a weak instability. A mode can be low because its atoms are heavy, so these shares needn't show which atom is held most loosely.", "At 300 K its phonons are strongly damped. Heat then also shifts their frequencies, which is left out, and can change the value by a third or more.", "A separate calculation of its harmonic spectrum, by frozen waves, found no imaginary mode at its own wavevectors.", "The remaining notes are on the crystal's structure and ground state.", "At its size, the gap in r²SCAN+rVV10 is typically 20 to 40% too narrow, by our tests, and can be under half the real one."]}, "run_times": {"this_property": ["Drawing of randomly displaced supercells: 1 s on 4 vCPUs (Intel Xeon).", "r²SCAN+rVV10 single point, 122 runs: from 6 s (36 atoms, 2×2×2 k-mesh) to 60 s (60 atoms, 12 k-points) on 16 vCPUs, summing to 40 min.", "r²SCAN DFPT permittivity and Born charges with their ground state (12 atoms, 84 k-points, 288-point k-mesh for the density and further k-points of its own for the field's response): 3.8 min on 16 vCPUs (Intel Xeon).", "phono3py and FourPhonon, phonon Boltzmann transport with three-phonon scattering and randomly sampled four-phonon processes, after a fit of force constants to given forces (12 atoms, 810 three-phonon q-points): 9.6 min on 16 vCPUs (AMD EPYC).", "Together these used 14 vCPU-hours."]}}